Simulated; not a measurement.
{"formula": "AgBi2IrO8", "space_group": "Cmmm", "property": "orbital make-up of the electronic states", "method": {"name": "r²SCAN, with Löwdin's projections of the states", "program": "our DFT code", "known_error": "In our tests on 61 crystals, our DFT code and VASP agreed within 0.05 eV on a centre and 1 point on a share nine times in ten, but another choice of orbitals often changes a share by 10 to 60% of itself, and typically moves a centre by 0.1 eV, or by 0.3 for an early metal's d and 0.7 for a metal's p."}, "notes": ["Our DFT code projects the states on free atoms' orbitals, made orthogonal by Löwdin's method, and our own script averages over energy, so counts and shares are approximate.", "A shell's centre is the mean energy of the middle 80% of its filled states, over all its element's atoms, and its marks are the means around their 10% and 90% points. Its count includes its share of the bonds, so a formally empty shell has one too.", "What a shell has below the lowest energy that is counted, as in the 2s bands of N, O and F, is left out, so its count can be short.", "Energies are from the Fermi level, and states are counted down to −12 eV, or −17 for Bi 6s. A shell may have gaps between its marks, so its centre is a mean and needn't be a level. Weight in a distant band can pull a mark far out, and the centre too.", "Densities of states are of both spins, and are converged to about 5%, except beside narrow peaks and in dips. Those at the Fermi level are averaged over about 0.1 eV, so beside a steep edge they take in its tail.", "The rest of the states lies in shells that aren't named, such as most elements' outer s, or in no orbital, as between the atoms. Most metals' empty p shells aren't projected on, so their neighbours' counts and shares take in part of that weight.", "These states are calculated without spin–orbit coupling, which would split Bi 6p and Ir 5d.", "The remaining notes are on the crystal's structure and ground state.", "Without a U, r²SCAN can turn an insulating oxide or halide with moments into a metal.", "The magnetic orders were compared without spin–orbit coupling, which is strong on Ir, and can change which is lowest.", "r²SCAN can give a metal moments that are too large, or that the real one lacks, and can choose the wrong order."], "values": {"filled_shells": {"Ag 4d": {"electrons_per_atom": 9.3, "centre_eV": -3.55, "lower_mark_eV": -5.6, "upper_mark_eV": -1.3}, "Bi 6s": {"electrons_per_atom": 1.4, "centre_eV": -9.24, "lower_mark_eV": -11.0, "upper_mark_eV": -1.7}, "Bi 6p": {"electrons_per_atom": 1.1, "centre_eV": -5.16, "lower_mark_eV": -7.2, "upper_mark_eV": -2.2}, "Ir 5d": {"electrons_per_atom": 6.2, "centre_eV": -4.69, "lower_mark_eV": -7.2, "upper_mark_eV": -0.7}, "O 2p": {"electrons_per_atom": 4.9, "centre_eV": -3.71, "lower_mark_eV": -7.0, "upper_mark_eV": -1.3}}, "states_at_the_fermi_level_per_eV_per_atom": 0.14, "mean_states_per_eV_per_atom_in_ranges_from_the_fermi_level": {"−1.5 to 0 eV": 0.42, "−0.3 to 0 eV": 0.17, "0 to 0.3 eV": 0.26, "0 to 1.5 eV": 0.33}, "shares_at_the_fermi_level_percent": {"O 2p": 55, "Ir 5d": 14, "Ag 4d": 12, "Bi 6s": 11, "Bi 6p": 2, "the rest": 6}, "states_at_the_fermi_level_per_eV_per_atom_of_its_element": {"Ag 4d": 0.2, "Bi 6s": 0.091, "Bi 6p": 0.017, "Ir 5d": 0.23, "O 2p": 0.11}}, "structure": {"cell": {"a": 6.686, "b": 6.83, "c": 6.978}, "sites": [["Ag", "2a", 0, 0, 0], ["Bi", "4l", 0, 0.5, 0.251], ["Ir", "2d", 0, 0, 0.5], ["O", "4g", 0.3037, 0, 0], ["O", "4h", 0.2876, 0, 0.5], ["O", "8n", 0, 0.182, 0.2853]], "relaxed_in": "r²SCAN", "starting_structure": "a calculated one from the Alexandria database"}, "ground_state": {"method": "r²SCAN", "program": "our DFT code", "energy_above_hull_meV_per_atom": 66, "magnetic_order": "antiferromagnetic"}, "notes_on_the_results": {"notes": ["Within 1.5 eV of the Fermi level the density of states, per eV and atom and averaged over about 0.1 eV, is highest (0.78) at −1.10 eV. It stays above half of that from −1.28 to −0.88 eV. Within 1.5 eV of the Fermi level it is lowest (0.013) at the upper end of that range.", "The remaining notes are on the crystal's structure and ground state.", "The crystal's relaxation began in space group P2/m with 12 atoms in the primitive cell, and ended within 0.03 Å of the higher symmetry of space group Cmmm."]}, "run_times": {"this_property": ["Our DFT code, r²SCAN single point with density of states (24 atoms, 6×6×6 k-mesh, 11×11×11 k-mesh for the density of states, spin-polarised): 2.0 min on 16 vCPUs (AMD EPYC)."]}}